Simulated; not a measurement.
{"formula": "Rb2ScGaBr6", "space_group": "R-3", "property": "Bader charges", "method": {"name": "r²SCAN+rVV10, with Bader's analysis of the density", "program": "our DFT code", "known_error": "In our tests on over 100 crystals, our DFT code's and VASP's mean charges of an element differed by 0.01 e in the median, and by about 0.3 e at most, in perchlorates, where our DFT code's match a calculation with all the electrons."}, "notes": ["A Bader charge is not an oxidation state: in a salt it's usually smaller, and in an alloy it also counts how the atoms share the space.", "Our own script averages the atoms' charges, and gives any maximum of the density on a bond between two like atoms of a non-metal or metalloid to those atoms.", "The remaining notes are on the crystal's structure and ground state.", "The gap of a halide in r²SCAN+rVV10 is typically 25 to 35% too narrow, by our tests."], "values": {"mean_charges_e": {"Rb": 0.87, "Sc": 1.91, "Ga": 0.7, "Br": -0.73}, "mean_basin_volumes_Å3": {"Rb": 30.7, "Sc": 10.3, "Ga": 22.1, "Br": 40.2}}, "structure": {"cell": {"a": 7.987, "c": 18.179}, "sites": [["Rb", "6c", 0, 0, 0.251], ["Sc", "3a", 0, 0, 0], ["Ga", "3b", 0, 0, 0.5], ["Br", "18f", 0.0297, 0.4442, 0.7496]], "relaxed_in": "r²SCAN+rVV10", "starting_structure": "a calculated one from the Open Quantum Materials Database"}, "ground_state": {"method": "r²SCAN+rVV10", "program": "our DFT code", "energy_above_hull_meV_per_atom": 60, "magnetic_order": "none"}, "run_times": {"this_property": ["Our DFT code, r²SCAN+rVV10 single point with Bader charges (10 atoms, 5×5×5 k-mesh): 30 s on 4 vCPUs (Intel Xeon)."]}}